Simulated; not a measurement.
{"formula": "C6H4BrNO3", "space_group": "P2_1/c", "property": "band gap", "method": {"name": "HSE06, without phonons or spin–orbit coupling, but for the values that name the coupling", "program": "dft", "known_error": ""}, "notes": ["Coordinates of k are in the reciprocal axes of the conventional cell."], "structure": {"cell": {"a": 7.003, "b": 10.728, "c": 9.633, "beta": 106.72}, "sites": [["C", "4e", 0.0532, 0.103, 0.2247], ["C", "4e", 0.0631, 0.512, 0.7883], ["C", "4e", 0.1967, 0.0019, 0.4279], ["C", "4e", 0.2597, 0.1243, 0.4413], ["C", "4e", 0.3849, 0.1887, 0.5593], ["C", "4e", 0.4257, 0.188, 0.063], ["H", "4e", 0.018, 0.094, 0.7597], ["H", "4e", 0.2425, 0.5676, 1.0122], ["H", "4e", 0.3742, 0.1214, 0.9763], ["H", "4e", 0.4473, 0.1329, 0.6556], ["O", "4e", 0.1698, 0.1872, 0.3137], ["O", "4e", 0.3712, 0.7007, 0.2021], ["O", "4e", 0.435, 0.5192, 0.3059], ["N", "4e", 0.4539, 0.6345, 0.3079], ["Br", "4e", 0.0926, 0.6592, 0.4555]], "relaxed_in": "r²SCAN+rVV10", "starting_structure": "a measured one from the Crystallography Open Database"}, "values": {"band_gap_eV": 2.26, "gap_type": "direct", "valence_top_at": "zone-boundary point k = (0.5, 0, 0)", "conduction_bottom_at": "zone-boundary point k = (0.5, 0, 0)", "least_direct_gap_eV": 2.26, "band_gap_with_spin_orbit_eV": 2.26}, "ground_state": {"method": "r²SCAN+rVV10", "program": "dft", "energy_above_hull_meV_per_atom": 561, "band_gap_eV": 1.67, "magnetic_order": "none"}, "notes_on_the_results": {"notes": ["Spin–orbit coupling doesn't change the gap in r²SCAN on this structure, and so is taken not to change HSE06's.", "The remaining notes are on the crystal's structure and ground state.", "Its volume ends 8% smaller than in the measured structure from which it began. The calculation leaves out thermal and zero-point expansion."]}, "run_times": {"this_property": ["HSE06 single point with band energies (60 atoms, 20 k-points, bands at 7 k-points): 36 s on 32 vCPUs (AMD EPYC).", "r²SCAN single point, 2 runs (60 atoms): 14 s (60 k-points) and 16 s (20 k-points) on 16 vCPUs.", "r²SCAN single point with band energies, 3 runs (60 atoms, 20 k-points): from 15 s (bands at 37 k-points) to 28 s (bands at 70 k-points) on 16 vCPUs, summing to 61 s.", "r²SCAN+SOC single point with band energies (60 atoms, 20 k-points, with a search for the band edges over many further k-points): 41 s on 16 vCPUs (AMD EPYC).", "Together these used 54 vCPU-minutes.", "Of these, the runs added for a study of the band edges with spin–orbit coupling (methods run: r²SCAN, r²SCAN+SOC) used 35 vCPU-minutes.", "A calculation may also rest on runs that weren't added for it."]}}